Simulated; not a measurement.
{"material": "amorphous SiO₂/largely crystalline HfO₂ with an oxide layer of 50% In and 50% Na", "family": "dipole layers between amorphous silica and largely crystalline hafnia", "design": {"dopant": "Na", "codopant": "In", "share": 50}, "added_cations_1e14_per_cm2": {"In": 3.63, "Na": 3.63}, "method": "Learned potentials made this structure. NEP89 quenched the two films, and PET-MAD relaxed them, and then, with every mass set to 25 u, melted the middle of the stack at 5000 K, held it at 3200 K for 4.5 ps, cooled it to 1400 K in 9 ps and then to 100 K, and relaxed it. r²SCAN at 500 eV (PAW, Γ point, dipole correction) then relaxed it for up to 12 steps, towards 0.12 eV/Å. Atoms tagged 0 stayed where the potentials put them, and those tagged 2 moved as one body. The undoped stacks' and crystalline oxides' values were calculated beforehand in the DFT code, with the same PAW files. A threshold shift is the vacuum step of a blank, which is the same stack with a layer of HfO₂, less this stack's.", "check_against_measurements": "This method missed its check: for six elements, differences between mean shifts were 0.32 V off, where 0.25 was allowed and predicting no change gives 0.44. That supports a large change's direction, and not its size. The other quantities are unchecked. No measured shift was compared for In. No measured shift was compared for Na.", "limits": "There is no silicon channel, gate metal or fixed charge, and the layer was put at the interface by hand. The potentials have no explicit long-range electrostatics. PET-MAD's energies favour large dipoles more than r²SCAN's do, so it probably exaggerates differences between layers. The slab's free faces can set its gap. The melt's height is fixed by an assumed volume for each oxide, which the added thickness mostly repeats.", "note": "This is one small glass. Its step scatters from glass to glass by 0.6 to 1.2 V, depending on the layer, so only the mean of many is a prediction. A state's shares are as the DFT code divides it among the atoms, and another division would give other shares.", "zero_of_the_shifts": "The blank only adds HfO₂ to HfO₂, which should shift nothing, yet its vacuum step lies 0.26 ± 0.05 V from that of the stack with no layer, for an unknown cause. So the zero of these shifts is unsure by about that much, and those from the blank were mostly more negative than the measured ones.", "threshold_shift_of_all_cells_V": {"mean": -0.918, "standard_error": 0.085, "cells": 128, "mean_from_the_stack_with_no_layer": -0.653}, "r2SCAN": {"vacuum_step_hafnia_less_silica_eV": -1.713, "slab_gap_eV": 3.849, "highest_filled_state_shares": {"Si": 0.0, "O": 0.95, "Hf": 0.03, "In": 0.01, "Na": 0.0}, "lowest_empty_state_shares": {"Si": 0.01, "O": 0.45, "Hf": 0.43, "In": 0.1, "Na": 0.02}, "threshold_shift_V": -0.592, "largest_force_left_eV_per_angstrom": 0.112, "dopants": {"In": {"effective_coordination_number": 4.72, "oxygen_bond_angstrom": 2.118, "share_of_its_oxygens_on_Si": 0.33, "share_of_its_oxygens_on_Hf": 0.83}, "Na": {"effective_coordination_number": 4.96, "oxygen_bond_angstrom": 2.452, "share_of_its_oxygens_on_Si": 0.62, "share_of_its_oxygens_on_Hf": 0.76}}, "Si_O_Si_bridges": 41, "oxygens_on_one_Si": 14, "O_O_bonds": 0}, "structure_from_the_learned_potentials": {"cell_angstrom": [10.5, 10.5, 28.0], "elements": "Si O Si Si Si O O Si O O Si O O O O O Si O Si O O O O Si O Si Si O O O O Si O O O Si Si Si O O O Si Si Si Si O Si O O O O O O Si O O Si O O O O O O O O O Si O O Si O O Hf Hf O O O O Hf O Hf O O O O O O O Hf O O O O Hf Hf O O O Hf Hf O O Hf Hf O O O Hf O O O O O O O Hf Hf O Hf O O O O O O O O Hf O Hf O Hf Hf O O Hf O Hf O Hf O Hf Hf O O O In In Na O Na O In O Na O O In Na O", "tags": "0001010000011000011101010110001101000011101101101010110000110100111010112122212111221112112122221221222122112211222122111122111212112112212211111111111111111111", "positions_angstrom": [[4.517, 4.554, 6.009], [3.075, 4.313, 6.703], [4.161, 9.939, 6.027], [9.796, 8.539, 12.518], [8.043, 7.101, 6.092], [4.329, 0.52, 10.0], [4.951, 3.144, 5.353], [3.866, 0.668, 8.507], [1.1, 3.578, 8.37], [8.564, 9.489, 8.458], [5.426, 1.963, 6.37], [0.18, 0.331, 10.114], [0.033, 1.953, 12.108], [9.339, 2.092, 8.098], [1.422, 2.11, 6.262], [8.844, 5.83, 5.496], [1.598, 0.598, 6.843], [8.066, 0.398, 10.656], [3.971, 0.588, 11.561], [9.412, 8.591, 10.878], [9.036, 8.365, 6.154], [3.993, 4.664, 11.097], [6.899, 2.22, 6.936], [1.023, 8.669, 16.411], [2.257, 0.732, 8.321], [5.269, 5.725, 11.027], [9.196, 9.984, 9.981], [7.51, 6.721, 7.59], [4.508, 1.939, 7.724], [8.569, 0.456, 6.201], [5.06, 7.242, 11.658], [1.928, 7.865, 13.708], [5.689, 4.797, 7.116], [2.586, 3.696, 13.168], [2.621, 10.382, 5.807], [6.006, 6.187, 7.889], [9.541, 4.578, 6.211], [8.461, 1.982, 6.716], [4.972, 9.993, 12.23], [5.72, 6.01, 9.473], [0.725, 7.74, 12.652], [9.264, 9.726, 6.991], [3.216, 3.347, 11.743], [5.819, 8.75, 15.653], [1.624, 3.633, 6.816], [2.348, 0.312, 11.762], [1.15, 1.238, 11.113], [5.227, 0.574, 5.555], [6.521, 5.081, 11.814], [0.638, 4.596, 5.952], [10.431, 4.645, 12.648], [5.017, 7.252, 7.168], [1.491, 9.912, 17.293], [4.777, 8.438, 12.718], [9.304, 4.631, 7.845], [4.519, 5.859, 5.018], [5.155, 7.275, 5.541], [0.322, 10.137, 7.035], [8.7, 7.601, 13.259], [3.21, 8.448, 12.986], [6.736, 7.377, 5.157], [7.649, 0.44, 14.412], [4.384, 8.617, 5.12], [4.37, 9.854, 7.666], [1.544, 8.922, 14.887], [9.66, 3.67, 10.296], [9.748, 3.402, 11.931], [8.979, 3.137, 5.694], [5.257, 10.238, 15.959], [10.008, 3.449, 8.73], [2.079, 2.604, 10.753], [8.286, 3.039, 12.606], [3.598, 2.832, 21.461], [1.864, 6.826, 18.886], [8.841, 1.422, 20.976], [3.6, 1.46, 22.936], [1.851, 3.95, 21.159], [8.471, 1.944, 16.627], [0.099, 2.836, 21.457], [8.596, 6.872, 17.542], [5.45, 3.962, 18.616], [8.868, 3.956, 18.106], [5.347, 1.422, 20.975], [3.596, 6.72, 22.907], [5.998, 2.634, 14.652], [5.384, 2.293, 17.341], [4.927, 7.71, 16.602], [1.853, 9.207, 21.147], [5.447, 6.904, 18.69], [3.494, 5.369, 18.785], [7.099, 4.281, 22.98], [0.055, 7.777, 19.312], [3.595, 4.278, 22.982], [0.102, 8.09, 21.428], [5.347, 5.428, 22.545], [8.847, 3.947, 21.165], [3.699, 7.877, 19.29], [3.604, 9.516, 22.966], [8.852, 0.166, 22.553], [8.476, 9.002, 17.965], [5.346, 3.948, 21.17], [0.101, 4.281, 22.974], [7.101, 8.087, 21.432], [6.618, 4.231, 13.69], [0.098, 6.72, 22.899], [5.344, 6.675, 20.953], [3.922, 2.808, 19.37], [9.045, 5.726, 18.992], [5.356, 9.205, 21.15], [1.851, 6.68, 20.949], [1.953, 1.988, 17.411], [0.63, 5.227, 18.718], [7.096, 1.462, 22.937], [0.103, 9.518, 22.966], [0.101, 1.461, 22.927], [8.755, 1.849, 18.666], [3.603, 8.088, 21.429], [7.096, 6.721, 22.908], [3.98, 5.892, 15.699], [1.903, 7.406, 16.959], [2.675, 4.44, 16.05], [6.908, 2.604, 19.389], [8.843, 6.677, 20.95], [7.105, 9.517, 22.971], [9.927, 10.036, 13.051], [0.28, 2.985, 15.063], [0.142, 2.373, 19.359], [1.85, 5.428, 22.538], [5.025, 5.281, 14.241], [7.096, 2.834, 21.462], [7.103, 0.196, 18.153], [6.699, 1.258, 15.872], [8.848, 5.428, 22.54], [9.752, 0.039, 18.534], [6.794, 5.404, 19.237], [5.354, 0.166, 22.554], [1.854, 1.424, 20.974], [1.16, 4.59, 14.337], [8.851, 9.205, 21.148], [1.854, 0.166, 22.552], [5.609, 8.249, 14.112], [1.463, 0.75, 18.793], [5.253, 1.011, 18.93], [3.512, 0.198, 18.967], [7.359, 8.615, 16.14], [9.906, 8.689, 16.352], [8.337, 0.852, 12.6], [8.78, 7.048, 15.283], [3.517, 2.35, 15.401], [6.975, 8.158, 19.214], [8.487, 6.273, 11.232], [4.304, 2.116, 12.034], [2.116, 3.852, 18.112], [7.815, 5.075, 14.974], [10.241, 0.692, 15.12], [5.36, 5.314, 17.135], [10.363, 5.69, 15.475], [9.23, 3.918, 16.054], [3.57, 9.302, 17.301], [2.376, 6.444, 14.343]]}, "structure_after_r2SCAN": {"cell_angstrom": [10.5, 10.5, 28.0], "elements": "Si O Si Si Si O O Si O O Si O O O O O Si O Si O O O O Si O Si Si O O O O Si O O O Si Si Si O O O Si Si Si Si O Si O O O O O O Si O O Si O O O O O O O O O Si O O Si O O Hf Hf O O O O Hf O Hf O O O O O O O Hf O O O O Hf Hf O O O Hf Hf O O Hf Hf O O O Hf O O O O O O O Hf Hf O Hf O O O O O O O O Hf O Hf O Hf Hf O O Hf O Hf O Hf O Hf Hf O O O In In Na O Na O In O Na O O In Na O", "tags": "0001010000011000011101010110001101000011101101101010110000110100111010112122212111221112112122221221222122112211222122111122111212112112212211111111111111111111", "positions_angstrom": [[4.517, 4.554, 6.009], [3.075, 4.313, 6.703], [4.161, 9.939, 6.027], [9.532, 8.423, 12.472], [8.043, 7.101, 6.092], [4.322, 0.502, 10.002], [4.951, 3.144, 5.353], [3.866, 0.668, 8.507], [1.1, 3.578, 8.37], [8.564, 9.489, 8.458], [5.426, 1.963, 6.37], [0.119, 0.239, 10.061], [-0.002, 1.847, 12.054], [9.339, 2.092, 8.098], [1.422, 2.11, 6.262], [8.844, 5.83, 5.496], [1.598, 0.598, 6.843], [7.994, 0.411, 10.608], [3.877, 0.501, 11.54], [9.224, 8.559, 10.844], [9.036, 8.365, 6.154], [3.924, 4.53, 10.987], [6.899, 2.22, 6.936], [0.736, 8.428, 16.175], [2.257, 0.732, 8.321], [5.196, 5.598, 10.954], [9.113, 9.963, 9.968], [7.51, 6.721, 7.59], [4.508, 1.939, 7.724], [8.569, 0.456, 6.201], [4.938, 7.088, 11.597], [1.696, 7.689, 13.487], [5.689, 4.797, 7.116], [2.382, 3.616, 13.006], [2.621, 10.382, 5.807], [6.006, 6.187, 7.889], [9.541, 4.578, 6.211], [8.461, 1.982, 6.716], [4.796, 9.836, 12.208], [5.685, 5.968, 9.444], [0.429, 7.555, 12.521], [9.264, 9.726, 6.991], [3.112, 3.249, 11.643], [5.522, 8.513, 15.585], [1.624, 3.633, 6.816], [2.26, 0.226, 11.706], [1.082, 1.155, 11.034], [5.227, 0.574, 5.555], [6.448, 4.919, 11.704], [0.638, 4.596, 5.952], [10.147, 4.528, 12.579], [5.017, 7.252, 7.168], [1.175, 9.698, 17.026], [4.519, 8.27, 12.606], [9.304, 4.631, 7.845], [4.519, 5.859, 5.018], [5.155, 7.275, 5.541], [0.322, 10.137, 7.035], [8.419, 7.451, 13.132], [2.925, 8.256, 12.66], [6.736, 7.377, 5.157], [7.01, -0.069, 14.156], [4.384, 8.617, 5.12], [4.37, 9.854, 7.666], [1.317, 8.729, 14.679], [9.572, 3.58, 10.274], [9.594, 3.202, 11.887], [8.979, 3.137, 5.694], [4.949, 9.976, 15.978], [10.008, 3.449, 8.73], [2.032, 2.482, 10.627], [8.14, 2.785, 12.556], [3.23, 2.543, 21.199], [1.48, 6.542, 18.63], [8.473, 1.132, 20.714], [3.232, 1.171, 22.673], [1.482, 3.661, 20.897], [8.271, 1.591, 16.319], [-0.269, 2.546, 21.194], [8.282, 6.544, 17.336], [5.113, 3.665, 18.35], [8.47, 3.616, 17.834], [4.978, 1.132, 20.713], [3.227, 6.431, 22.644], [5.858, 2.375, 14.491], [5.066, 2.015, 17.075], [4.631, 7.446, 16.5], [1.485, 8.918, 20.885], [5.076, 6.605, 18.49], [3.182, 5.106, 18.532], [6.73, 3.992, 22.718], [-0.309, 7.566, 19.035], [3.226, 3.989, 22.719], [-0.267, 7.801, 21.165], [4.978, 5.139, 22.283], [8.478, 3.658, 20.902], [3.318, 7.594, 19.054], [3.236, 9.227, 22.703], [8.483, -0.124, 22.291], [8.254, 8.667, 17.822], [4.978, 3.659, 20.907], [-0.268, 3.991, 22.712], [6.733, 7.798, 21.169], [6.423, 3.978, 13.521], [-0.271, 6.431, 22.637], [4.976, 6.386, 20.691], [3.568, 2.523, 19.097], [8.604, 5.35, 18.768], [4.987, 8.916, 20.888], [1.482, 6.391, 20.687], [1.579, 1.739, 17.14], [0.276, 4.936, 18.455], [6.727, 1.173, 22.675], [-0.266, 9.229, 22.703], [-0.268, 1.172, 22.664], [8.408, 1.526, 18.413], [3.234, 7.798, 21.167], [6.727, 6.431, 22.646], [3.769, 5.694, 15.463], [1.614, 7.18, 16.734], [2.445, 4.261, 15.837], [6.551, 2.31, 19.136], [8.474, 6.387, 20.688], [6.737, 9.228, 22.708], [9.664, 9.892, 13.101], [0.096, 2.8, 14.872], [-0.221, 2.108, 19.112], [1.482, 5.139, 22.276], [4.794, 4.985, 14.036], [6.727, 2.545, 21.2], [6.861, -0.05, 17.962], [6.457, 0.939, 15.697], [8.48, 5.139, 22.278], [9.484, -0.244, 18.324], [6.469, 5.086, 19.039], [4.985, -0.123, 22.292], [1.486, 1.135, 20.712], [0.935, 4.445, 14.197], [8.482, 8.916, 20.886], [1.485, -0.123, 22.289], [5.161, 7.992, 14.079], [1.124, 0.508, 18.548], [4.91, 0.715, 18.655], [3.161, -0.066, 18.745], [7.068, 8.338, 16.01], [9.623, 8.397, 16.155], [8.034, 0.626, 12.604], [8.499, 6.794, 15.114], [3.459, 2.285, 15.074], [6.631, 7.855, 18.98], [8.531, 6.007, 11.224], [4.187, 2.027, 12.055], [1.808, 3.595, 17.837], [7.574, 4.836, 14.812], [10.435, 0.557, 15.072], [5.087, 5.044, 16.911], [10.121, 5.485, 15.336], [8.997, 3.645, 15.829], [3.215, 8.993, 17.144], [2.175, 6.288, 14.137]]}, "run_times": ["melt and quench of 2 cells with the learned potential PET-MAD, 64 runs (160 atoms): 1,886 to 6,805 s each on 4 vCPUs (AMD EPYC, Intel Xeon).", "r²SCAN relaxation, 128 runs (160 atoms): 115 to 591 s each on 16 vCPUs (AMD EPYC, Intel Xeon).", "HSE06 single point, 4 runs (160 atoms): 429 to 851 s each on 16 vCPUs (AMD EPYC, Intel Xeon)."]}